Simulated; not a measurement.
{"formula": "AuIn7", "space_group": "Fm-3m", "property": "Bader charges", "method": {"name": "r²SCAN, with Bader's analysis of the density", "program": "our DFT code", "known_error": "In our tests on over 100 crystals, our DFT code's and VASP's mean charges of an element differed by 0.01 e in the median, and by about 0.3 e at most, in perchlorates, where our DFT code's match a calculation with all the electrons."}, "notes": ["Sites are numbered by element in the order of the structure's list, and are given only where an element's atoms differ by 0.05 e or more.", "A Bader charge is not an oxidation state: in a salt it's usually smaller, and in an alloy it also counts how the atoms share the space.", "Our own script averages the atoms' charges, and gives any maximum of the density on a bond between two like atoms of a non-metal or metalloid to those atoms.", "Electrons between the atoms, as in an electride, count as an atom's unless the density has a maximum there.", "The values leave out spin–orbit coupling."], "values": {"mean_charges_e": {"Au": -0.72, "In": 0.1}, "charges_of_unlike_sites_e": {"In1": 0.0, "In2": 0.12}, "mean_basin_volumes_Å3": {"Au": 27.4, "In": 24.3}}, "structure": {"cell": {"a": 9.246}, "sites": [["Au", "4a", 0, 0, 0], ["In", "4b", 0.5, 0.5, 0.5], ["In", "24d", 0, 0.25, 0.25]], "relaxed_in": "r²SCAN", "starting_structure": "a calculated one from the Alexandria database"}, "ground_state": {"method": "r²SCAN", "program": "our DFT code", "energy_above_hull_meV_per_atom": 121, "magnetic_order": "none"}, "run_times": {"this_property": ["Our DFT code, r²SCAN single point with Bader charges (8 atoms, 432 k-points): 14 s on 4 vCPUs (Intel Xeon)."]}}